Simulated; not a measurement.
{"formula": "C34H32N2O4", "space_group": "P-1", "property": "spin–orbit splittings at the band edges", "method": {"name": "r²SCAN with spin–orbit coupling", "program": "dft", "known_error": "In our tests on 11 semiconductors with no atom heavier than tellurium, r²SCAN's split-off energies were typically 5% under the measured ones (in Carrier and Wei, arXiv:cond-mat/0403409), while its gaps are usually too narrow, and its spin splittings have had only one test against measurement (Sakano et al., arXiv:1205.3005)."}, "notes": ["The bands, and so the gap, were made self-consistent with spin–orbit coupling, with no atom moved.", "The crystal has an inversion, which with time reversal keeps every level twofold, so no band's spins are split.", "Coordinates of k are in the reciprocal axes of the conventional cell."], "caution": "The crystal's structure or ground state is in some doubt; see the notes after the results.", "structure": {"cell": {"a": 7.09, "b": 8.676, "c": 11.644, "alpha": 71.6, "beta": 79.74, "gamma": 69.32}, "sites": [["C", "2i", 0.0184, 0.4296, 0.1617], ["C", "2i", 0.0248, 0.695, 0.6186], ["C", "2i", 0.0663, 0.5468, 0.7222], ["C", "2i", 0.0998, 0.144, 0.3639], ["C", "2i", 0.1098, 0.6786, 0.504], ["C", "2i", 0.1341, 0.2713, 0.1485], ["C", "2i", 0.1764, 0.1261, 0.2508], ["C", "2i", 0.192, 0.3875, 0.706], ["C", "2i", 0.2399, 0.5227, 0.4877], ["C", "2i", 0.2377, 0.232, 0.8139], ["C", "2i", 0.2822, 0.3733, 0.5904], ["C", "2i", 0.3353, 0.5089, 0.3716], ["C", "2i", 0.3541, 0.7431, 0.9573], ["C", "2i", 0.4143, 0.2161, 0.5697], ["C", "2i", 0.4652, 0.3563, 0.3564], ["C", "2i", 0.4588, 0.5659, 0.0361], ["C", "2i", 0.503, 0.2086, 0.4564], ["H", "2i", 0.009, 0.4597, 0.9168], ["H", "2i", 0.0765, 0.7901, 0.4258], ["H", "2i", 0.1335, 0.0345, 0.443], ["H", "2i", 0.1957, 0.2556, 0.059], ["H", "2i", 0.1557, 0.8355, 0.0919], ["H", "2i", 0.2097, 0.9909, 0.9748], ["H", "2i", 0.2729, 0.0024, 0.2395], ["H", "2i", 0.228, 0.743, 0.9152], ["H", "2i", 0.305, 0.624, 0.296], ["H", "2i", 0.3506, 0.5272, 0.1096], ["H", "2i", 0.3848, 0.8645, 0.0775], ["H", "2i", 0.3952, 0.9121, 0.5574], ["H", "2i", 0.4184, 0.4287, 0.9214], ["H", "2i", 0.4472, 0.102, 0.6456], ["H", "2i", 0.4582, 0.791, 0.8857], ["H", "2i", 0.4583, 0.6529, 0.7315], ["O", "2i", 0.0931, 0.1776, 0.8699], ["O", "2i", 0.4163, 0.1629, 0.8437], ["N", "2i", 0.2709, 0.867, 0.0316]], "relaxed_in": "r²SCAN+rVV10", "starting_structure": "a measured one from the Crystallography Open Database"}, "values": {"r²SCAN_gap_without_the_coupling_eV": 1.98, "r²SCAN_gap_with_the_coupling_eV": 1.98, "valence_top_at": "zone-boundary point k = (0.5, 0, 0)", "conduction_bottom_at": "zone-boundary point k = (0.5, 0, 0)", "valence_spin_splitting_meV": 0, "valence_spin_splitting_coefficient_α_eV_Å": 0, "conduction_spin_splitting_meV": 0, "conduction_spin_splitting_coefficient_α_eV_Å": 0}, "ground_state": {"method": "r²SCAN+rVV10", "program": "dft", "energy_above_hull_meV_per_atom": 135, "magnetic_order": "none"}, "notes_on_the_results": {"notes": ["Without the coupling, neither edge is a threefold level that lies clear of the other bands, so no split-off energy is given.", "The remaining notes are on the crystal's structure and ground state.", "In our tests on crystals of molecules, so narrow a gap in r²SCAN+rVV10 was typically 25 to 40% narrower than HSE06's, which may itself be too narrow."]}, "run_times": {"this_property": ["r²SCAN single point, 2 runs (72 atoms): 13 s (18 k-points) and 29 s (72 k-points) on 16 vCPUs (Intel Xeon).", "r²SCAN single point with band energies, 2 runs (72 atoms, 18 k-points): 23 s (bands at 38 k-points) and 36 s (bands at 95 k-points) on 16 vCPUs (Intel Xeon).", "r²SCAN+SOC single point with band energies (72 atoms, 18 k-points, with a search for the band edges over many further k-points): 59 s on 16 vCPUs (Intel Xeon).", "Together these used 43 vCPU-minutes."]}}